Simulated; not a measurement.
{"formula": "Mg2MnRh9", "space_group": "P4/mmm", "property": "relaxed structure and formation energy", "method": {"name": "r²SCAN", "program": "dft", "known_error": "On magnetic metals in our tests, it missed measured formation enthalpies by 0.08 eV per atom and volumes by 2% on average. Its competing phases and elements may have used any of our builds. Put on one zero, their energies agreed within 0.13 meV per atom in nine of ten, but about one magnetic run in fifty ended in another state."}, "notes": ["A learned potential took the relaxation's first steps, and DFT finished it. No distortion of lower symmetry was looked for, except any that an order of spins or orbitals brings, so the crystal may be unstable against one.", "The hull is built from a list of measured and predicted phases of these elements, in the same method. Most of those were relaxed by a learned potential and then loosely by DFT, which in a few left the potential's cell as it was.", "In our tests the cohesive energies of 22 transition metals missed by 0.4 eV per atom on average, and a compound carries its elements' errors in proportion.", "The states at the Fermi level are averaged over about 0.1 eV.", "A label such as Rh1 counts that element's sites, in the structure's order.", "The formation energy is relative to hcp Mg, antiferromagnetic δ-Mn (lower in r²SCAN than its usual form) and fcc Rh.", "Our list of phases has no other structure of this formula, so none was compared.", "r²SCAN can give a metal moments that are too large, or that the real one lacks, and can choose the wrong order."], "caution": "Some of these results are doubtful; see the notes after them.", "values": {"formation_energy_eV_per_atom": -0.204, "energy_above_hull_meV_per_atom": 53, "cohesive_energy_eV_per_atom": 4.84, "band_gap_eV": 0.0, "states_at_fermi_level_per_eV_per_atom": 0.99, "unenhanced_sommerfeld_coefficient_mJ_per_K2_per_mol_of_atoms": 2.33, "density_g_per_cm3": 10.14, "volume_Å3_per_atom": 14.05, "magnetic_order": "ferromagnetic", "kind_of_order_is_decided_in_this_method": false, "net_moment_μB_per_formula_unit": 3.21, "dimensions_of_bonding": 3, "is_polar": false, "nearest_neighbours_Å": {"Mn–Rh": 2.68, "Rh–Rh": 2.68, "Mg–Rh": 2.7}, "neighbours": {"Mg": "12 Rh (4 at 2.70, 4 at 2.72 and 4 at 2.74 Å) [cuboctahedron]", "Mn": "12 Rh (8 at 2.68 and 4 at 2.70 Å) [cuboctahedron]", "Rh1": "8 Rh at 2.68 Å and 4 Mn at 2.70 Å [cuboctahedron]", "Rh2": "8 Rh (4 at 2.70 and 4 at 2.73 Å) and 4 Mg at 2.72 Å [cuboctahedron]", "Rh3": "4 Mg at 2.70 Å and 8 Rh (4 at 2.72 and 4 at 2.73 Å) [cuboctahedron]", "Rh4": "2 Mn at 2.68 Å, 8 Rh (2 at 2.68, 4 at 2.70 and 2 at 2.72 Å) and 2 Mg at 2.74 Å [cuboctahedron]"}, "shortest_distances_of_other_pairs_Å": {"Mg–Mg": 3.82, "Mn–Mn": 3.82, "Mg–Mn": 3.84}, "lowest_mixture_of_other_formulas": [{"formula": "MgRh7", "space_group": "Fm-3m", "share_of_atoms": 0.667, "formation_energy_eV_per_atom": -0.15, "structure_is_from": "Alexandria"}, {"formula": "MgMnRh2", "space_group": "Fm-3m", "share_of_atoms": 0.333, "formation_energy_eV_per_atom": -0.469, "structure_is_from": "the Materials Project"}], "energy_above_that_mixture_meV_per_atom": 53}, "structure": {"cell": {"a": 3.821, "c": 11.548}, "sites": [["Mg", "2g", 0, 0, 0.3326], ["Mn", "1a", 0, 0, 0], ["Rh", "1c", 0.5, 0.5, 0], ["Rh", "2e", 0, 0.5, 0.5], ["Rh", "2h", 0.5, 0.5, 0.3308], ["Rh", "4i", 0, 0.5, 0.163]], "relaxed_in": "r²SCAN", "before_relaxation": {"source": "a calculated one from the Alexandria database", "space_group": "P4/mmm", "cell": {"a": 3.852, "c": 11.642}, "sites": [["Mg", "2g", 0, 0, 0.3318], ["Mn", "1a", 0, 0, 0], ["Rh", "1c", 0.5, 0.5, 0], ["Rh", "2e", 0, 0.5, 0.5], ["Rh", "2h", 0.5, 0.5, 0.3303], ["Rh", "4i", 0, 0.5, 0.1605]]}}, "notes_on_the_results": {"notes": ["The magnetic order is undecided, since the lowest states are too close to rank with confidence."]}, "run_times": {"relaxation_and_ground_state": ["The learned potential PET-OMat, first guess at the structure, which DFT may not use (12 atoms): 7 s on 4 vCPUs (Intel Xeon).", "r²SCAN single point, 2 runs (12 atoms, spin-polarised): 9 s (50 k-points) and 13 s (256 k-points, light settings) on 4 vCPUs (AMD EPYC).", "r²SCAN single point, 8 runs (spin-polarised): from 10 s (24 atoms, 128 k-points, light settings) to 28 s (24 atoms, 324 k-points) on 16 vCPUs, summing to 2.1 min.", "r²SCAN relaxation, 4 runs (spin-polarised): from 14 s (12 atoms, 256 k-points, 6 steps) to 70 s (12 atoms, 648 k-points, 4 steps) on 16 vCPUs, summing to 2.4 min.", "r²SCAN single point (24 atoms, 324 k-points, spin-polarised): 4.2 min on 16 vCPUs (AMD EPYC).", "r²SCAN relaxation (24 atoms, 324 k-points, spin-polarised, 4 steps): 6.9 min on 32 vCPUs (AMD EPYC).", "r²SCAN single point with band energies (12 atoms, 648 k-points, bands at 126 k-points, spin-polarised): 31 s on 16 vCPUs (AMD EPYC).", "Together these used 6.2 vCPU-hours."]}}